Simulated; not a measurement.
{"formula": "Ba2YGeSe5", "space_group": "Cmc2_1", "property": "Bader charges", "method": {"name": "r²SCAN+rVV10, with Bader's analysis of the density", "program": "our DFT code", "known_error": "In our tests on over 100 crystals, our DFT code's and VASP's mean charges of an element differed by 0.01 e in the median, and by about 0.3 e at most, in perchlorates, where our DFT code's match a calculation with all the electrons."}, "notes": ["Sites are numbered by element in the order of the structure's list, and are given only where an element's atoms differ by 0.05 e or more.", "A Bader charge is not an oxidation state: in a salt it's usually smaller, and in an alloy it also counts how the atoms share the space.", "Our own script averages the atoms' charges, and gives any maximum of the density on a bond between two like atoms of a non-metal or metalloid to those atoms.", "Electrons between the atoms, as in an electride, count as an atom's unless the density has a maximum there."], "values": {"mean_charges_e": {"Ba": 1.46, "Y": 1.96, "Ge": 0.78, "Se": -1.13}, "charges_of_unlike_sites_e": {"Se1": -0.82, "Se2": -1.35, "Se3": -1.15, "Se4": -1.35, "Se5": -1.0}, "mean_basin_volumes_Å3": {"Ba": 27.1, "Y": 15.8, "Ge": 17.5, "Se": 35.5}}, "structure": {"cell": {"a": 4.461, "b": 18.39, "c": 12.926}, "sites": [["Ba", "4a", 0, 0.1202, 0], ["Ba", "4a", 0, 0.1256, 0.3593], ["Y", "4a", 0, 0.2033, 0.6617], ["Ge", "4a", 0, 0.4453, 0.2525], ["Se", "4a", 0, 0.0407, 0.671], ["Se", "4a", 0, 0.3001, 0.0223], ["Se", "4a", 0, 0.3157, 0.3137], ["Se", "4a", 0, 0.3516, 0.6787], ["Se", "4a", 0, 0.5014, 0.4189]], "relaxed_in": "r²SCAN+rVV10", "starting_structure": "a calculated one from the Alexandria database"}, "ground_state": {"method": "r²SCAN+rVV10", "program": "our DFT code", "energy_above_hull_meV_per_atom": 40, "magnetic_order": "none"}, "run_times": {"this_property": ["Our DFT code, r²SCAN+rVV10 single point with Bader charges (18 atoms, 180 k-points): 65 s on 16 vCPUs (AMD EPYC)."]}}